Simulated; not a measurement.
{"formula": "Ba3(BO3)P", "space_group": "P6_3/mmc", "property": "self-trapping of a carrier as a small polaron", "of": {"carrier": "hole"}, "method": {"name": "r²SCAN supercell at one k-point, searched from several distortions in PBEsol, with the carrier's self-interaction avoided by taking its energy from an orbital of the distorted, neutral cell and its forces from a run with a twentieth of it, and corrected for the cell's size", "program": "VASP 6.6.1, with our DFT code for the permittivities, and pydefect 0.10.1 for the correction", "known_error": "In 34 cases in oxides and halides, of which only three were free holes, it agreed with measurement on whether a carrier traps itself."}, "notes": ["A starting distortion around a single atom was calculated for P, Ba and O, and for no other element.", "Only a few of the crystal's bonds and sites were distorted, so a trap elsewhere isn't ruled out.", "The remaining notes are on the crystal's structure and ground state.", "The gap in r²SCAN is typically 20 to 30% too narrow, by our tests."], "caution": "Some of these results are doubtful; see the notes after them.", "values": {"trapping_energy_eV": 0.0}, "structure": {"cell": {"a": 5.515, "c": 13.615}, "sites": [["Ba", "2b", 0, 0, 0.25], ["Ba", "4f", "1/3", "2/3", 0.5989], ["B", "2c", "1/3", "2/3", 0.25], ["P", "2a", 0, 0, 0], ["O", "6h", 0.4785, 0.957, 0.25]], "relaxed_in": "r²SCAN", "starting_structure": "a measured one from the Crystallography Open Database"}, "ground_state": {"method": "r²SCAN", "program": "our DFT code", "energy_above_hull_meV_per_atom": 0, "magnetic_order": "none"}, "notes_on_the_results": {"notes": ["The supercell has 48 atoms, and its images lie 9.6 Å apart. In that cell, at one mean-value k-point, away from Γ, VASP relaxed six starting distortions with PBEsol, and then with r²SCAN the lowest that stayed localised and the likeliest that didn't. In r²SCAN, at that k-point, the undistorted cell's highest filled orbital is 73% on P and 27% on Ba, counting only what lies within spheres about the atoms.", "No self-trapped hole was found. Held on a single P (one with 8 Ba neighbours), it costs 0.00 eV more than a free hole at the valence-band top, and is on the verge of spreading out. So the trapping energy is given as 0, though that cost is within this method's error. A large polaron, wider than the cell, isn't ruled out."]}, "run_times": {"this_property": ["Our DFT code, r²SCAN single point (16 atoms, 32 k-points): 7 s on 4 vCPUs (AMD EPYC).", "Our DFT code, r²SCAN DFPT Γ-point phonons, permittivity and Born charges with their ground state (16 atoms, 50 k-points, further k-points of its own for the field's response): 51 s on 16 vCPUs (AMD EPYC).", "pydefect, finite-size charge corrections, 7 runs: 2 to 3 s each on 4 vCPUs, summing to 17 s."]}}